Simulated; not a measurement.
{"formula": "UB4", "space_group": "P4/mbm", "property": "relaxed structure and ground state", "method": {"name": "PBEsol", "program": "dft", "in_general": "The crystal is relaxed with density functional theory in a plane-wave PAW code, using PBEsol, a GGA functional, with spin. DFT starts from a learned potential's guess (PET-MAD or PET-OMat) where that lies near the starting structure, and from the starting structure too where the guess goes far. A few collinear magnetic orders are tried wherever a moment survives, and the relaxation keeps the starting symmetry unless such an order lowers it. All this is at 0 K, for perfectly ordered crystals, without zero-point energy, spin–orbit coupling, a Hubbard U or long-range dispersion forces.", "caveats": ["Spin–orbit coupling, which is left out, splits the 5f bands of uranium, and DFT can miss strong correlation in them, so the real states at the Fermi level may be quite different."]}, "notes": ["Uranium has no stable isotope, so this crystal is radioactive."], "structure": {"cell": {"a": 6.978, "c": 3.916}, "sites": [["U", "4g", 0.1904, 0.6904, 0], ["B", "4e", 0, 0, 0.2002], ["B", "4h", 0.4133, 0.9133, 0.5], ["B", "8j", 0.0388, 0.1793, 0.5]], "relaxed_in": "PBEsol", "starting_structure": "a measured one from the Crystallography Open Database", "before_relaxation": {"space_group": "P4/mbm", "cell": {"a": 7.08, "c": 3.978}, "sites": [["U", "4g", 0.19, 0.69, 0], ["B", "4e", 0, 0, 0.213], ["B", "4h", 0.414, 0.914, 0.5], ["B", "8j", 0.042, 0.174, 0.5]]}}, "values": {"volume_Å3_per_atom": 9.53, "density_g_per_cm3": 9.8, "formation_energy_eV_per_atom": -0.492, "band_gap_eV": 0.0, "magnetic_order": "none"}, "measured": ["Measured at an unlisted temperature: a = 7.080 Å and c = 3.978 Å (Blum and Bertaut, Acta Crystallographica, 1954; COD 1008113). The relaxed volume is 4.4% smaller. In the measured cell, the relaxed fractional coordinates put every atom within 0.06 Å of its measured place."], "notes_on_the_results": {"notes": ["Relaxed UB₄: space group P4/mbm, 20 atoms in the primitive cell, 9.53 Å³ per atom, 9.80 g/cm³", "Neighbours: U has 18 B at 2.65 to 2.94 Å and 5 U (4 at 3.59 and 1 at 3.76 Å). B1 has 5 B (1 at 1.57 and 4 at 1.74 Å) and 4 U at 2.65 Å. B2 has 3 B (2 at 1.67 and 1 at 1.71 Å) and 6 U (4 at 2.85 and 2 at 2.94 Å). B3 has 5 B (1 at 1.67, 2 at 1.74 and 2 at 1.81 Å) and 4 U (2 at 2.69 and 2 at 2.72 Å).", "Formation energy: −0.492 eV per atom, from α-U (space group Cmcm) and α-rhombohedral B (space group R-3m).", "Magnetism: no moments. No lower state came from starting with parallel or opposed spins. The first, coarse run had moments, which died in the relaxation.", "Band gap (PBEsol): none, so it is a metal. The density of states at the Fermi level, averaged over about 0.1 eV, is 0.68 per eV per atom. Spin–orbit coupling, which is left out, splits the 5f bands of uranium, and DFT can miss strong correlation in them, so the real states at the Fermi level may be quite different."]}, "run_times": {"this_calculation": ["PBEsol single point, 8 runs (20 atoms): from 6 s (160 k-points, light settings) to 2.0 min (160 k-points, spin-polarised, light settings) on 4 vCPUs, summing to 5.0 min.", "PBEsol single point, 3 runs (40 atoms, 96 k-points, spin-polarised, light settings): 14 to 26 s each on 16 vCPUs, summing to 63 s.", "PBEsol relaxation, 2 runs (20 atoms, 192 k-points, spin-polarised, 5 steps): 35 to 89 s each on 16 vCPUs (AMD EPYC).", "PBEsol single point with band energies (20 atoms, 224 k-points, bands at 138 k-points): 9 s on 16 vCPUs (AMD EPYC).", "Together these used 72 vCPU-minutes."]}}